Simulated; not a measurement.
{"material": "amorphous MgAl₂O₄", "defect": "Ge in place of Al", "method": "These results are calculated by density functional theory, in the hybrid HSE06 unless a key names another functional. The film is modelled by 6 periodic cells, with no surface, which were chosen from 8 for a low energy and a wide gap. First the learned potential PET-MAD-S 1.6 quenched them from the melt at about 60 K/ps, with springs to keep hot anions from pairing. r²SCAN then aged each by keeping whichever of over 100 local disturbances lowered it, and r²SCAN+rVV10 relaxed it to zero stress. Plain r²SCAN then relaxed its atoms once more. Each site is a random Al atom of a cell. The film only relaxes about the defect, and isn't melted or annealed with it, so an impurity that was there during growth may be bonded otherwise. Our plane-wave PAW DFT code relaxed each charge at fixed volume and spin, first in r²SCAN (500 eV) from distorted starts and from the neighbouring charges' structures, and then in HSE06 (450 eV) from the best of those, at the k-point (¼, ¼, ¼), with Γ too for the band edges. Spin–orbit coupling and zero-point motion are left out. Charged cells have Kumagai and Oba's correction, and vertical levels that of Gake et al., both in our own code, with the film's dielectric constants from perturbation theory in r²SCAN, at Γ in one to three of its cells.", "known_error": "In our tests, mostly on vacancies, H and main-group guests in oxides and nitrides, a site's thermodynamic level in HSE06 moved by 0.05 eV in VASP at the same structures (root mean square), by 0.2 in a cell four times as large, and by 0.2 with 60% more starts, which moved a mean of six sites by 0.1. Most hardly moved, and a few by 1 eV or more. Those starts moved HSE06's vertical levels by 0.4 eV, and formation energies in both HSE06 and r²SCAN by 0.2, apart from two sites in Si₃N₄. Where we compared them, HSE06's gaps of such cells lay from about 1.5 eV under measured ones (SiO₂ and AlN) to about 1 over (Nb₂O₅), so whether a level near an edge is in a real film's gap isn't settled.", "check_against_measurements": "In HSE06, eleven vertical levels in amorphous oxides were 0.9 eV from measured absorption, photoemission and detrapping energies (root mean square), which misses our bar of 0.6, though an absorption also has the attraction that these leave out. The error in a change was 1.2 eV, against 2.1 for predicting none. HSE06's thermodynamic levels in two silicate glasses failed against redox potentials in melts: under 80% of pairs were in order, and changes were worse than predicting none. A melt compensates each charge and these cells don't, and the errors follow the defect's charge, by about 1 eV for each unit.", "definitions": "A level is the Fermi level at which two relaxed charges are equal in energy, whatever barrier lies between them. A vertical level keeps the atoms of its first charge, and has no attraction between electron and hole. Each method's edges are its own highest filled and lowest empty levels of the same cell with nothing added. They can be tail states, and they and the film's own traps can lie on the miscoordinated atoms that a fast quench leaves. U is the level at which a charge gains an electron less that at which it loses one. It is given only at sites where every carrier is on or beside the defect, and the spin on the Ge changes in both steps with no bond between anions made or broken, so its mean needn't be the difference of the mean levels. A carrier counts as spread if under about half of it lies in a sphere of 15 atoms' volume. So small a cell can't hold a shallow, hydrogen-like state. A state with no unpaired electron is spin-restricted. Each method has its own state of each charge, which is the lowest that it found, except that one with a spread carrier has to be 0.7 eV lower to count, and one with a carrier trapped elsewhere 0.5 eV. Charges that weren't tried can be lower, as the film itself can trap further carriers. A bond is any contact within 0.45 Å of the covalent radii's sum that no third atom bridges at over 80°. Formation energies have the Fermi level at the method's own valence edge, and exchange atoms with Ge and fcc Al. They leave out what the glass itself gained, where undoing the defect shows a gain. If the Ge held all the change, its formal valence would be the charge plus 3. An atom's spin or share is that in its Voronoi cell.", "charges_tried": ["+1", "0", "−1"], "site": "1 of 6", "place_angstrom": [0.5, 5.47, 6.06], "bonds_of_the_Al_that_was_there_in_r2scan": "O at 1.75, O at 1.76, O at 1.77, O at 1.79 Å", "the_host_cells_atoms_by_number_of_bonds_in_r2scan": {"Al": {"4": 15, "5": 14, "6": 1}, "Mg": {"4": 8, "5": 6, "6": 1}, "O": {"2": 1, "3": 34, "4": 25}}, "structure_before_relaxing_made_from_the_r2scan_host": {"lattice_angstrom": [[10.447, 0.019, -0.04], [0.021, 10.266, 0.181], [-0.04, 0.179, 10.483]], "positions_angstrom": {"Al1": [1.26, 9.81, 3.85], "Al2": [0.88, 9.59, 0.73], "Al3": [9.5, 1.02, 5.87], "Al4": [7.28, 7.59, 9.92], "Al5": [8.82, 6.41, 8.09], "Al6": [5.81, 3.59, 3.94], "Al7": [3.01, 1.25, 1.59], "Al8": [2.69, 9.31, 6.82], "Al9": [2.61, 4.46, 4.42], "Al10": [8.78, 2.96, 1.05], "Al11": [8.59, 1.31, 3.38], "Al12": [6.08, 1.05, 8.55], "Al13": [-0.02, 8.35, 6.32], "Al14": [10.11, 1.51, 8.99], "Al15": [6.67, 5.59, 6.21], "Al16": [2.53, 4.34, 1.5], "Al17": [4.44, 6.99, 9.82], "Al18": [10.18, 4.74, 2.85], "Al19": [4.85, 5.85, 2.76], "Al20": [2.59, 7.57, 1.63], "Al21": [6.97, 7.8, 2.28], "Al22": [10.04, 7.88, 3.13], "Al23": [8.16, 9.79, 7.99], "Al24": [4.93, 3.29, 6.98], "Al25": [8.31, 9.95, 0.69], "Al26": [6.52, 5.01, 0.51], "Al27": [3.02, 1.26, 8.93], "Al28": [1.56, 2.87, 6.96], "Al29": [5.95, 0.3, 2.87], "Mg30": [8.68, 3.75, 5.47], "Mg31": [3.55, 6.3, 6.71], "Mg32": [9.9, 6.55, 0.6], "Mg33": [7.75, 8.5, 5.01], "Mg34": [5.0, 9.57, 0.45], "Mg35": [0.29, 4.43, 9.39], "Mg36": [1.4, 7.34, 9.02], "Mg37": [5.56, 8.5, 7.25], "Mg38": [3.33, 4.59, 9.17], "Mg39": [4.09, 8.54, 4.29], "Mg40": [5.49, 2.54, 1.22], "Mg41": [0.75, 2.35, 4.04], "Mg42": [7.63, 3.83, 8.84], "Mg43": [6.4, 1.0, 5.35], "Mg44": [3.48, 1.31, 4.71], "O45": [8.1, 4.94, 7.19], "O46": [8.33, 7.61, 3.38], "O47": [6.29, 2.11, 3.04], "O48": [1.29, 7.9, 0.38], "O49": [3.16, 6.56, 8.63], "O50": [5.9, 4.55, 2.19], "O51": [6.51, 10.25, 7.29], "O52": [3.9, 7.97, 0.52], "O53": [0.26, 6.43, 2.46], "O54": [2.41, 2.96, 5.32], "O55": [3.41, 2.98, 7.92], "O56": [8.26, 8.09, 8.47], "O57": [1.31, 1.8, 8.44], "O58": [5.7, 8.05, 9.17], "O59": [10.15, 0.65, 4.17], "O60": [3.54, 2.92, 1.36], "O61": [8.13, 1.91, 5.16], "O62": [8.53, 8.11, 0.65], "O63": [0.98, 4.48, 7.48], "O64": [10.07, 4.85, 4.65], "O65": [2.24, 0.46, 0.18], "O66": [4.96, 10.26, 4.51], "O67": [8.47, 1.17, 1.51], "O68": [6.98, 4.56, 4.82], "O69": [6.47, 6.74, 0.97], "O70": [3.47, 0.06, 7.75], "O71": [7.61, 5.84, 9.54], "O72": [6.65, 9.45, 1.67], "O73": [9.95, 10.44, 10.28], "O74": [6.72, 7.32, 6.18], "O75": [9.02, 9.45, 6.33], "O76": [9.4, 4.67, 1.2], "O77": [1.54, 4.07, 2.99], "O78": [4.29, 4.69, 4.03], "O79": [7.11, 3.31, 0.3], "O80": [9.12, 1.01, 7.67], "O81": [9.45, 2.94, 2.91], "O82": [1.84, 4.65, 10.42], "O83": [4.72, 1.17, 9.65], "O84": [0.08, 2.43, 6.05], "O85": [3.9, 8.13, 6.25], "O86": [7.34, 0.18, 9.45], "O87": [1.24, 8.59, 7.5], "O88": [9.44, 2.98, 9.72], "O89": [2.2, 10.16, 5.4], "O90": [4.61, 0.6, 1.73], "O91": [6.28, 2.67, 7.94], "O92": [7.46, 10.18, 4.02], "O93": [10.21, 6.29, 9.2], "O94": [5.47, 7.4, 3.31], "O95": [2.14, 5.79, 5.45], "O96": [2.59, 8.63, 3.02], "O97": [5.09, 2.52, 5.4], "O98": [3.23, 5.92, 1.98], "O99": [0.41, 8.31, 4.65], "O100": [2.06, 1.15, 3.04], "O101": [4.9, 5.28, 10.12], "O102": [0.18, 9.35, 2.34], "O103": [5.09, 5.05, 6.88], "O104": [9.89, 6.76, 6.63], "Ge105": [0.5, 5.47, 6.06]}}, "gap_in_hse06_ev": 5.34, "gap_in_r2scan_ev": 4.27, "levels": [{"charges": "+1/0", "above_valence_edge_in_hse06_ev": 4.49, "below_conduction_edge_in_hse06_ev": 0.85, "above_valence_edge_in_r2scan_ev": 3.52}, {"charges": "0/−1", "above_valence_edge_in_hse06_ev": 3.47, "below_conduction_edge_in_hse06_ev": 1.87, "above_valence_edge_in_r2scan_ev": 2.6}, {"charges": "+1/−1", "above_valence_edge_in_hse06_ev": 3.98, "below_conduction_edge_in_hse06_ev": 1.36, "above_valence_edge_in_r2scan_ev": 3.06}], "vertical_levels": [{"from_charge": "0", "to_charge": "+1", "above_valence_edge_in_hse06_ev": 2.04, "below_conduction_edge_in_hse06_ev": 3.3}, {"from_charge": "0", "to_charge": "−1", "above_valence_edge_in_hse06_ev": 5.59, "below_conduction_edge_in_hse06_ev": -0.25, "notes_on_hse06": ["Here it lies within the conduction band."]}, {"from_charge": "−1", "to_charge": "0", "above_valence_edge_in_hse06_ev": 1.47, "below_conduction_edge_in_hse06_ev": 3.87}], "u_by_charge_in_hse06_ev": {"0": -1.02}, "states_in_hse06": [{"charge": "+1", "unpaired_electrons": 0, "lowest_of_the_charges_tried_at_fermi_levels": "below 3.98 eV", "formation_energy_in_r2scan_ev": 2.13, "correction_included_in_hse06_ev": 0.3, "bonds_of_the_added_Ge": "O at 1.74, O at 1.76, O at 1.76, O at 1.77 Å", "unpaired_electrons_tried_in_either_method": [0], "starts": {"HSE06": 1, "r²SCAN": 7}, "largest_force_ev_per_angstrom": 0.033, "relaxed_positions_of_atoms_that_moved_over_0.15_angstrom": {"Mg35": [0.18, 4.44, 9.69], "O76": [9.65, 4.54, 1.05]}}, {"charge": "0", "unpaired_electrons": 1, "carriers": "on or beside the defect", "formation_energy_in_r2scan_ev": 5.65, "bonds_of_the_added_Ge": "O at 1.81, O at 1.86, O at 1.87, O at 1.99 Å", "atoms_with_most_spin": [{"atom": "Ge105", "spin": 0.4}, {"atom": "O104", "spin": 0.19, "from_the_added_atom_angstrom": 2.0, "bonds": "Al at 1.75, Al at 1.81, Ge at 1.99 Å"}, {"atom": "O95", "spin": 0.14, "from_the_added_atom_angstrom": 1.9, "bonds": "Al at 1.72, Ge at 1.87, Mg at 1.95 Å"}], "unpaired_electrons_tried_in_either_method": [1], "starts": {"HSE06": 2, "r²SCAN": 13}, "largest_force_ev_per_angstrom": 0.035, "relaxed_positions_of_atoms_that_moved_over_0.15_angstrom": {"Al9": [2.68, 4.33, 4.35], "O78": [4.34, 4.55, 3.95], "O95": [2.37, 5.7, 5.34], "O104": [9.52, 6.85, 6.52], "Ge105": [0.64, 5.72, 6.05]}}, {"charge": "−1", "unpaired_electrons": 0, "carriers": "on or beside the defect", "lowest_of_the_charges_tried_at_fermi_levels": "above 3.98 eV", "formation_energy_in_r2scan_ev": 8.26, "correction_included_in_hse06_ev": 0.1, "bonds_of_the_added_Ge": "O at 1.84, O at 1.89, O at 1.95 Å", "unpaired_electrons_tried_in_either_method": [0, 2], "starts": {"HSE06": 2, "r²SCAN": 19}, "largest_force_ev_per_angstrom": 0.018, "relaxed_positions_of_atoms_that_moved_over_0.15_angstrom": {"Al8": [2.6, 9.09, 6.78], "Al13": [-0.14, 8.32, 6.23], "Al15": [6.43, 5.65, 6.24], "Al27": [3.07, 0.95, 8.83], "Al28": [1.87, 2.72, 6.98], "Mg30": [8.41, 3.87, 5.48], "Mg31": [3.24, 6.07, 6.85], "Mg35": [0.48, 4.4, 9.11], "Mg37": [5.31, 8.55, 7.34], "Mg38": [3.23, 4.73, 9.33], "O45": [7.87, 4.99, 7.19], "O49": [3.17, 6.67, 8.75], "O55": [3.59, 2.19, 7.51], "O57": [1.4, 1.65, 8.49], "O63": [2.06, 4.28, 7.85], "O64": [9.8, 4.84, 4.53], "O68": [6.79, 4.69, 4.82], "O70": [3.42, -0.53, 7.95], "O74": [6.52, 7.38, 6.23], "O76": [9.12, 4.71, 1.26], "O81": [9.56, 2.87, 2.77], "O82": [1.67, 4.82, 10.54], "O84": [0.31, 2.36, 6.16], "O85": [3.75, 7.9, 6.19], "O87": [1.1, 8.44, 7.42], "O93": [10.2, 6.24, 9.04], "O95": [1.86, 5.73, 5.44], "O103": [4.91, 4.93, 6.91], "O104": [9.53, 6.83, 6.41], "Ge105": [0.19, 5.23, 6.16]}}]}